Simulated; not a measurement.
{"material": "amorphous SiO₂/largely crystalline HfO₂ with an oxide layer of 75% Ti and 25% Li", "family": "dipole layers between amorphous silica and largely crystalline hafnia", "design": {"dopant": "Li", "codopant": "Ti", "share": 75}, "added_cations_1e14_per_cm2": {"Li": 1.81, "Ti": 5.44}, "method": "Learned potentials made this structure. NEP89 quenched the two films, and PET-MAD relaxed them, and then, with every mass set to 25 u, melted the middle of the stack at 5000 K, held it at 3200 K for 4.5 ps, cooled it to 1400 K in 9 ps and then to 100 K, and relaxed it. r²SCAN at 500 eV (PAW, Γ point, dipole correction) then relaxed it for up to 12 steps, towards 0.12 eV/Å. Atoms tagged 0 stayed where the potentials put them, and those tagged 2 moved as one body. The undoped stacks' and crystalline oxides' values were calculated beforehand in the DFT code, with the same PAW files. A threshold shift is the vacuum step of a blank, which is the same stack with a layer of HfO₂, less this stack's.", "check_against_measurements": "This method missed its check: for six elements, differences between mean shifts were 0.32 V off, where 0.25 was allowed and predicting no change gives 0.44. That supports a large change's direction, and not its size. The other quantities are unchecked. No measured shift was compared for Li. Measured with Ti alone, in other stacks: about +0.25 V for 1 nm of its oxide (Maeng et al., Applied Physics Letters 96, 082905, 2010).", "limits": "There is no silicon channel, gate metal or fixed charge, and the layer was put at the interface by hand. The potentials have no explicit long-range electrostatics. PET-MAD's energies favour large dipoles more than r²SCAN's do, so it probably exaggerates differences between layers. The slab's free faces can set its gap. The melt's height is fixed by an assumed volume for each oxide, which the added thickness mostly repeats.", "note": "This is one small glass. Its step scatters from glass to glass by 0.6 to 1.2 V, depending on the layer, so only the mean of many is a prediction. A state's shares are as the DFT code divides it among the atoms, and another division would give other shares.", "zero_of_the_shifts": "The blank only adds HfO₂ to HfO₂, which should shift nothing, yet its vacuum step lies 0.26 ± 0.05 V from that of the stack with no layer, for an unknown cause. So the zero of these shifts is unsure by about that much, and those from the blank were mostly more negative than the measured ones.", "threshold_shift_of_all_cells_V": {"mean": -0.454, "standard_error": 0.077, "cells": 128, "mean_from_the_stack_with_no_layer": -0.189}, "r2SCAN": {"vacuum_step_hafnia_less_silica_eV": -1.685, "slab_gap_eV": 2.96, "highest_filled_state_shares": {"Si": 0.06, "O": 0.92, "Hf": 0.0, "Ti": 0.01, "Li": 0.02}, "lowest_empty_state_shares": {"Si": 0.01, "O": 0.24, "Hf": 0.06, "Ti": 0.69, "Li": 0.0}, "threshold_shift_V": 0.08, "largest_force_left_eV_per_angstrom": 0.075, "dopants": {"Li": {"effective_coordination_number": 3.25, "oxygen_bond_angstrom": 1.969, "share_of_its_oxygens_on_Si": 0.88, "share_of_its_oxygens_on_Hf": 0.12}, "Ti": {"effective_coordination_number": 4.13, "oxygen_bond_angstrom": 1.853, "share_of_its_oxygens_on_Si": 0.48, "share_of_its_oxygens_on_Hf": 0.48}}, "Si_O_Si_bridges": 38, "oxygens_on_one_Si": 20, "O_O_bonds": 0}, "structure_from_the_learned_potentials": {"cell_angstrom": [10.5, 10.5, 29.0], "elements": "Si Si O O Si O O Si O Si Si Si O O O O Si Si O O O O Si O O O O O Si O Si O O O O O Si O Si O Si O O O O O O O O O Si O Si Si Si Si O Si O O O O O Si Si O O O O O O Si O Hf O Hf O O O O O O O O O Hf O Hf Hf O O O O O O Hf Hf O Hf Hf O O O O O O Hf Hf O Hf Hf Hf O O Hf O Hf O O Hf O Hf O O Hf Hf O Hf O O O O O O Hf O O O O Hf O Hf O O Ti O O O O Ti O O Ti O O O O O Li O O Li Ti Ti Ti", "tags": "011000010001101000101101010110100101011010111000000101110001111011010101222121111121211212211212111121122221112122212222222212112221112211221111111111111111111111111", "positions_angstrom": [[4.136, 7.156, 6.485], [7.726, 3.082, 12.958], [7.727, 3.121, 11.346], [8.192, 3.64, 8.803], [0.783, 10.255, 6.137], [3.46, 0.611, 9.169], [5.888, 6.121, 8.703], [2.665, 6.62, 10.892], [10.328, 5.417, 8.082], [1.398, 2.364, 6.63], [1.23, 7.497, 6.056], [2.379, 8.692, 16.045], [8.245, 1.642, 13.497], [1.045, 3.868, 6.206], [2.644, 2.66, 10.253], [9.166, 0.664, 9.002], [3.33, 0.616, 7.561], [4.938, 7.411, 9.1], [5.931, 10.399, 15.911], [4.761, 0.127, 7.022], [0.812, 5.016, 14.524], [2.338, 7.293, 15.276], [5.347, 4.935, 7.681], [7.508, 0.418, 19.411], [4.253, 4.158, 8.59], [2.388, 9.901, 14.92], [7.31, 9.97, 7.238], [1.279, 7.06, 10.126], [8.522, 6.886, 10.561], [4.71, 5.647, 6.366], [8.762, 3.763, 10.287], [0.608, 2.029, 8.011], [0.932, 1.259, 5.501], [1.001, 0.609, 10.18], [3.703, 7.352, 8.044], [2.784, 5.096, 10.488], [5.804, 9.42, 7.306], [4.89, 3.658, 11.154], [5.998, 7.408, 18.817], [8.168, 1.87, 6.856], [10.45, 1.552, 9.402], [9.794, 10.191, 6.733], [7.504, 2.064, 16.616], [6.18, 3.379, 13.43], [2.341, 6.834, 12.451], [0.265, 6.257, 5.612], [1.03, 7.616, 7.685], [5.348, 8.243, 6.238], [2.071, 10.156, 7.155], [5.714, 8.797, 8.81], [7.937, 3.423, 7.23], [10.099, 2.832, 10.33], [8.584, 0.428, 7.48], [2.545, 1.064, 10.457], [3.695, 3.853, 10.075], [8.602, 7.7, 13.255], [6.418, 3.913, 7.053], [10.377, 4.962, 6.519], [2.784, 7.264, 5.628], [4.11, 7.359, 10.534], [9.408, 7.478, 11.868], [8.998, 5.308, 10.626], [5.26, 7.826, 14.655], [0.256, 6.779, 8.85], [4.835, 4.032, 12.739], [7.027, 7.287, 10.654], [2.973, 2.084, 6.932], [9.378, 7.482, 9.301], [0.846, 8.879, 5.286], [5.553, 3.975, 17.074], [8.918, 4.305, 6.275], [4.664, 5.3, 16.976], [3.535, 0.336, 23.65], [10.154, 7.334, 22.187], [6.021, 2.084, 21.887], [2.73, 5.171, 19.665], [6.018, 5.583, 21.894], [9.979, 7.587, 20.049], [5.931, 9.031, 18.325], [4.739, 0.29, 20.156], [0.902, 5.454, 19.085], [7.433, 8.158, 16.22], [0.769, 9.082, 21.894], [7.334, 5.266, 15.507], [0.767, 5.585, 21.9], [8.241, 9.133, 19.726], [4.327, 1.15, 17.804], [2.242, 2.085, 23.279], [0.789, 1.78, 19.122], [8.783, 3.833, 23.655], [8.744, 2.089, 21.691], [9.525, 6.427, 17.284], [8.796, 4.213, 13.467], [3.497, 2.091, 21.695], [7.982, 4.318, 18.53], [10.154, 3.834, 22.184], [8.118, 2.476, 19.67], [8.251, 9.259, 13.39], [2.636, 5.7, 14.115], [4.169, 2.174, 19.521], [6.019, 9.083, 21.892], [4.364, 5.489, 15.403], [1.052, 1.639, 17.193], [3.495, 9.082, 21.698], [3.532, 3.834, 23.653], [8.741, 5.583, 21.698], [2.24, 5.583, 23.284], [0.742, 8.981, 19.064], [1.008, 8.785, 16.975], [3.76, 9.27, 19.192], [2.24, 9.082, 23.282], [6.242, 0.816, 17.707], [8.783, 0.336, 23.645], [8.782, 7.334, 23.657], [7.489, 9.082, 23.28], [3.391, 3.854, 13.416], [10.157, 0.334, 22.178], [6.342, 3.833, 23.705], [3.492, 5.583, 21.697], [7.491, 2.085, 23.275], [3.532, 7.333, 23.652], [4.907, 0.334, 22.18], [6.344, 0.336, 23.705], [1.092, 3.832, 23.711], [9.5, 5.675, 19.164], [7.489, 5.582, 23.282], [4.532, 4.05, 20.127], [9.84, 1.759, 16.281], [1.094, 0.335, 23.705], [1.092, 7.336, 23.714], [6.341, 7.334, 23.707], [4.83, 7.424, 19.932], [9.322, 9.186, 18.116], [6.2, 2.424, 19.056], [4.904, 3.834, 22.18], [8.743, 9.08, 21.697], [2.277, 3.113, 19.414], [7.292, 6.79, 13.25], [0.769, 2.086, 21.892], [4.904, 7.332, 22.181], [5.023, 5.67, 12.921], [9.369, 8.173, 16.364], [7.478, 7.22, 19.395], [9.898, 3.627, 20.088], [9.56, 5.078, 14.861], [9.524, 7.148, 14.509], [3.691, 8.838, 17.052], [9.326, 10.348, 15.589], [9.392, 3.736, 16.101], [1.691, 0.375, 13.567], [5.6, 6.589, 17.479], [2.108, 0.048, 19.226], [7.369, 3.91, 16.821], [2.319, 7.871, 19.43], [2.786, 0.616, 12.0], [3.347, 5.345, 17.842], [10.196, 0.114, 20.084], [0.403, 1.455, 14.336], [5.749, 7.14, 11.862], [9.398, 1.86, 18.298], [0.351, 9.864, 12.905], [0.597, 8.282, 11.752], [9.315, 0.186, 13.779], [6.03, 6.211, 14.438], [5.689, 8.72, 16.188]]}, "structure_after_r2SCAN": {"cell_angstrom": [10.5, 10.5, 29.0], "elements": "Si Si O O Si O O Si O Si Si Si O O O O Si Si O O O O Si O O O O O Si O Si O O O O O Si O Si O Si O O O O O O O O O Si O Si Si Si Si O Si O O O O O Si Si O O O O O O Si O Hf O Hf O O O O O O O O O Hf O Hf Hf O O O O O O Hf Hf O Hf Hf O O O O O O Hf Hf O Hf Hf Hf O O Hf O Hf O O Hf O Hf O O Hf Hf O Hf O O O O O O Hf O O O O Hf O Hf O O Ti O O O O Ti O O Ti O O O O O Li O O Li Ti Ti Ti", "tags": "011000010001101000101101010110100101011010111000000101110001111011010101222121111121211212211212111121122221112122212222222212112221112211221111111111111111111111111", "positions_angstrom": [[4.136, 7.156, 6.485], [7.777, 3.187, 12.976], [7.758, 3.157, 11.366], [8.192, 3.64, 8.803], [0.783, 10.255, 6.137], [3.46, 0.611, 9.169], [5.888, 6.121, 8.703], [2.672, 6.646, 10.893], [10.328, 5.417, 8.082], [1.398, 2.364, 6.63], [1.23, 7.497, 6.056], [2.48, 8.818, 16.116], [8.325, 1.784, 13.579], [1.045, 3.868, 6.206], [2.704, 2.678, 10.286], [9.166, 0.664, 9.002], [3.33, 0.616, 7.561], [4.938, 7.411, 9.1], [5.999, 10.582, 16.003], [4.761, 0.127, 7.022], [0.883, 5.161, 14.497], [2.444, 7.423, 15.325], [5.347, 4.935, 7.681], [7.623, 0.626, 19.417], [4.253, 4.158, 8.59], [2.5, 10.023, 14.992], [7.31, 9.97, 7.238], [1.284, 7.062, 10.127], [8.564, 6.905, 10.59], [4.71, 5.647, 6.366], [8.782, 3.784, 10.281], [0.608, 2.029, 8.011], [0.932, 1.259, 5.501], [1.018, 0.641, 10.196], [3.703, 7.352, 8.044], [2.797, 5.118, 10.514], [5.804, 9.42, 7.306], [4.924, 3.77, 11.189], [6.074, 7.606, 18.902], [8.168, 1.87, 6.856], [10.453, 1.555, 9.402], [9.794, 10.191, 6.733], [7.588, 2.271, 16.692], [6.239, 3.519, 13.455], [2.366, 6.909, 12.456], [0.265, 6.257, 5.612], [1.03, 7.616, 7.685], [5.348, 8.243, 6.238], [2.071, 10.156, 7.155], [5.714, 8.797, 8.81], [7.937, 3.423, 7.23], [10.109, 2.842, 10.324], [8.584, 0.428, 7.48], [2.569, 1.084, 10.465], [3.726, 3.889, 10.097], [8.66, 7.828, 13.288], [6.418, 3.913, 7.053], [10.377, 4.962, 6.519], [2.784, 7.264, 5.628], [4.118, 7.382, 10.534], [9.444, 7.519, 11.904], [9.046, 5.326, 10.632], [5.34, 7.977, 14.753], [0.256, 6.779, 8.85], [4.882, 4.158, 12.77], [7.064, 7.29, 10.672], [2.973, 2.084, 6.932], [9.391, 7.497, 9.311], [0.846, 8.879, 5.286], [5.671, 4.185, 17.199], [8.918, 4.305, 6.275], [4.752, 5.488, 17.055], [3.587, 0.568, 23.743], [10.207, 7.565, 22.28], [6.073, 2.316, 21.98], [2.808, 5.411, 19.742], [6.071, 5.815, 21.987], [10.041, 7.81, 20.143], [6.001, 9.225, 18.43], [4.795, 0.507, 20.24], [0.978, 5.686, 19.17], [7.523, 8.359, 16.345], [0.822, 9.314, 21.987], [7.412, 5.44, 15.532], [0.819, 5.816, 21.993], [8.338, 9.344, 19.793], [4.411, 1.392, 17.89], [2.294, 2.316, 23.372], [0.923, 1.96, 19.144], [8.836, 4.064, 23.748], [8.796, 2.321, 21.784], [9.595, 6.63, 17.396], [8.83, 4.352, 13.447], [3.549, 2.323, 21.788], [8.108, 4.5, 18.57], [10.207, 4.066, 22.276], [8.239, 2.664, 19.72], [8.365, 9.396, 13.436], [2.718, 5.833, 14.145], [4.284, 2.414, 19.603], [6.072, 9.315, 21.984], [4.454, 5.62, 15.474], [1.187, 1.866, 17.212], [3.548, 9.314, 21.791], [3.585, 4.065, 23.746], [8.794, 5.815, 21.791], [2.293, 5.814, 23.376], [0.822, 9.154, 19.128], [1.107, 8.911, 17.038], [3.845, 9.477, 19.273], [2.293, 9.314, 23.375], [6.32, 1.04, 17.764], [8.836, 0.568, 23.738], [8.834, 7.565, 23.75], [7.542, 9.314, 23.372], [3.453, 3.976, 13.476], [10.21, 0.566, 22.271], [6.394, 4.064, 23.797], [3.544, 5.815, 21.79], [7.544, 2.316, 23.368], [3.584, 7.565, 23.744], [4.96, 0.566, 22.273], [6.397, 0.567, 23.797], [1.144, 4.064, 23.803], [9.577, 5.879, 19.266], [7.542, 5.814, 23.374], [4.613, 4.295, 20.212], [9.968, 1.947, 16.325], [1.147, 0.566, 23.798], [1.144, 7.568, 23.807], [6.394, 7.566, 23.8], [4.904, 7.617, 20.017], [9.418, 9.366, 18.177], [6.307, 2.632, 19.173], [4.956, 4.065, 22.272], [8.796, 9.312, 21.789], [2.365, 3.324, 19.48], [7.31, 6.982, 13.298], [0.822, 2.317, 21.984], [4.957, 7.563, 22.274], [5.053, 5.804, 12.969], [9.461, 8.334, 16.432], [7.553, 7.421, 19.485], [9.952, 3.865, 20.184], [9.63, 5.214, 14.816], [9.562, 7.273, 14.561], [3.774, 8.99, 17.14], [9.429, 10.522, 15.661], [9.486, 3.91, 16.099], [1.786, 0.46, 13.611], [5.672, 6.796, 17.554], [2.168, 0.224, 19.248], [7.478, 4.114, 16.871], [2.405, 8.069, 19.524], [2.829, 0.642, 12.008], [3.432, 5.534, 17.917], [10.261, 0.318, 20.161], [0.504, 1.579, 14.345], [5.787, 7.269, 11.881], [9.538, 2.072, 18.337], [0.448, 9.917, 13.021], [0.69, 8.277, 11.873], [9.422, 0.327, 13.85], [6.08, 6.352, 14.482], [5.78, 8.893, 16.265]]}, "run_times": ["melt and quench of 2 cells with the learned potential PET-MAD, 64 runs (165 atoms): 2,270 to 5,485 s each on 4 vCPUs (AMD EPYC, Intel Xeon).", "r²SCAN relaxation, 128 runs (165 atoms): 124 to 843 s each on 16 vCPUs (AMD EPYC, Intel Xeon).", "HSE06 single point, 4 runs (165 atoms): 485 to 1,230 s each on 16 vCPUs (AMD EPYC, Intel Xeon)."]}